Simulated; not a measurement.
{"formula": "CaCo2P2", "space_group": "I4/mmm", "property": "electric field gradients and quadrupole couplings", "method": {"name": "r²SCAN", "program": "dft", "known_error": "In our tests on 74 crystals, none a known magnet or with a U, 83 quadrupole couplings lay typically 10% from the measured ones, but small ones can be far off, and in four salts with nearly degenerate d orbitals Fe's Mössbauer splittings were mostly 1.6 to 3 times too large."}, "notes": ["The gradients are for atoms at rest. Vzz is the tensor's principal value of largest size. A coupling is the size of eQVzz/h, for the isotope's tabulated quadrupole moment Q (Stone, IAEA, INDC(NDS)-0833, 2021).", "The gradients are those of the magnetic state, whose order, uneven filling of the orbitals or slight distortion can give a site a gradient or an asymmetry that the structure's symmetry forbids. Where it makes a site's atoms differ, the largest is given. An NQR line leaves out the hyperfine field of that order, which would split it.", "The remaining notes are on the crystal's structure and ground state.", "r²SCAN can give a metal moments that are too large, or that the real one lacks, and can choose the wrong order."], "caution": "Some of these results are doubtful; see the notes after them.", "structure": {"cell": {"a": 3.84, "c": 9.528}, "sites": [["Ca", "2a", 0, 0, 0], ["Co", "4d", 0, 0.5, 0.25], ["P", "4e", 0, 0, 0.366]], "relaxed_in": "r²SCAN", "starting_structure": "a calculated one from the Materials Project"}, "values": {"sites": {"Ca": {"Vzz_1e21_V_per_m2": -0.97, "asymmetry": 0.0, "isotope": "43Ca", "quadrupole_coupling_size_MHz": 0.956, "highest_NQR_line_MHz": 0.205}, "Co": {"Vzz_1e21_V_per_m2": -2.14, "asymmetry": 0.0, "Vzz_axis": "along c", "isotope": "59Co", "quadrupole_coupling_size_MHz": 21.7, "highest_NQR_line_MHz": 4.65}, "P": {"Vzz_1e21_V_per_m2": 5.94, "asymmetry": 0.0}}}, "ground_state": {"method": "r²SCAN", "program": "dft", "energy_above_hull_meV_per_atom": 0, "magnetic_order": "ferromagnetic"}, "notes_on_the_results": {"notes": ["By Löwdin's projections, Co's d orbitals hold 8.01 electrons, and dxy + dx²−y² − (dxz + dyz)/2 − dz² is −0.17, with z along the axis of Vzz. These counts move charge from anions to cations, so they compare only between sites with like neighbours, and to about 0.03 electron. A positive imbalance makes Vzz more positive, but uneven p orbitals, which aren't counted, often outweigh it.", "At Ca and P, a coarser mesh of k-points may change the gradient by up to a quarter, or by 0.04 × 10²¹ V/m² where it is small."]}, "run_times": {"this_property": ["r²SCAN single point with electric field gradients, 2 runs (5 atoms, spin-polarised): 10 s (3,087 k-points) and 14 s (5,400 k-points) on 16 vCPUs (AMD EPYC).", "r²SCAN single point (5 atoms, 1,568 k-points, spin-polarised): 29 s on 4 vCPUs (AMD EPYC).", "Together these used 8.3 vCPU-minutes."]}}